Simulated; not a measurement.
{"formula": "PdH", "space_group": "Fm-3m", "property": "relaxed structure and ground state", "method": {"name": "r²SCAN", "program": "dft", "in_general": "The crystal is relaxed with density functional theory in a plane-wave PAW code, using r²SCAN, a meta-GGA functional, with spin. DFT starts from a learned potential's guess (PET-MAD or PET-OMat) where that lies near the starting structure, and from the starting structure too where the guess goes far. A few collinear magnetic orders are tried wherever a moment survives, and the relaxation keeps the starting symmetry unless such an order lowers it. All this is at 0 K, for perfectly ordered crystals, without zero-point energy, spin–orbit coupling, a Hubbard U or long-range dispersion forces."}, "structure": {"cell": {"a": 4.101}, "sites": [["Pd", "4a", 0, 0, 0], ["H", "4b", 0.5, 0.5, 0.5]], "relaxed_in": "r²SCAN", "starting_structure": "a measured one from the Crystallography Open Database", "before_relaxation": {"space_group": "Fm-3m", "cell": {"a": 4.085}, "sites": [["Pd", "4a", 0, 0, 0], ["H", "4b", 0.5, 0.5, 0.5]]}}, "values": {"volume_Å3_per_atom": 8.62, "density_g_per_cm3": 10.34, "formation_energy_eV_per_atom": -0.059, "cohesive_energy_eV_per_atom": 3.28, "band_gap_eV": 0.0, "magnetic_order": "none"}, "measured": ["Measured at an unlisted temperature: a = 4.085 Å (Schirber and Morosin, Physical Review B 12, 117, 1975; COD 1539199). The relaxed volume is 1.2% larger."], "notes_on_the_results": {"notes": ["Relaxed PdH: space group Fm-3m, 2 atoms in the primitive cell, 8.62 Å³ per atom, 10.34 g/cm³", "Neighbours: Pd has 6 H at 2.05 Å and 12 Pd at 2.90 Å [PdH₆ octahedron]. H has 6 Pd at 2.05 Å.", "Formation energy: −0.059 eV per atom, from fcc Pd (space group Fm-3m, ferromagnetic in r²SCAN, unlike the real metal; the moments lower it by about 10 meV per atom) and H₂ molecules.", "Magnetism: no moments. No lower state came from starting with parallel spins. The first, coarse run had moments, which died in the relaxation.", "Band gap (r²SCAN): none, so it is a metal. The density of states at the Fermi level, averaged over about 0.1 eV, is 0.22 per eV per atom."]}, "run_times": {"this_calculation": ["r²SCAN single point, 4 runs (2 atoms): from 3 s (15×15×15 k-mesh, spin-polarised, light settings) to 7 s (8×8×8 k-mesh, spin-polarised) on 4 vCPUs, summing to 19 s.", "r²SCAN relaxation, 3 runs (2 atoms): from 5 s (23×23×23 k-mesh, 4 steps) to 14 s (17×17×17 k-mesh, spin-polarised, 5 steps) on 4 vCPUs, summing to 28 s.", "r²SCAN single point with band energies (2 atoms, 14×14×14 k-mesh, bands at 376 k-points): 4 s on 4 vCPUs (AMD EPYC).", "Together these used 3.4 vCPU-minutes."]}}